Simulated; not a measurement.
{"formula": "Mg3TeO6", "space_group": "R-3", "property": "shifts of the vibrations at Γ with pressure", "method": {"name": "harmonic modes at Γ, from force constants by perturbation theory in r²SCAN, in cells with 2% less and more volume, with the shape and atoms relaxed", "program": "The DFT code, with our own scripts for the modes and their slopes", "known_error": "In our tests on 14 insulators without moments, half of 62 measured slopes, all under 10 cm⁻¹ per GPa, were met within 0.4, and nine in ten within 1.1."}, "notes": ["A Grüneisen parameter is −d ln ν/d ln V, and a slope is that times the frequency over the bulk modulus, both at zero pressure and 0 K.", "In our tests, two codes' Grüneisen parameters differed by up to 0.15 for lines above 170 cm⁻¹, and mostly by up to 0.4 for those from 90 to 150, and none under 90 was compared. For a line near 90 cm⁻¹ that pressure softens fast, they were −5.9 and −4.4.", "Polar modes are taken at their transverse frequencies.", "The values leave out spin–orbit coupling.", "The remaining notes are on the crystal's structure and ground state.", "The gap in r²SCAN is typically 20 to 30% too narrow, by our tests."], "caution": "The crystal's structure or ground state is in some doubt; see the notes after the results.", "values": {"highest_mode_slope_cm-1_per_GPa": 6.1, "highest_mode_gruneisen_parameter": 1.08, "least_gruneisen_parameter_of_modes_from_50_cm-1": 0.2, "modes": [{"frequency_cm-1": 152, "symmetry": "Eu", "allowed_in": "infrared", "gruneisen_parameter": 0.7, "slope_cm-1_per_GPa": 0.8, "kinetic_energy_and_motion": "Te 64%, O 20%, Mg 16%"}, {"frequency_cm-1": 162, "symmetry": "Au", "allowed_in": "infrared", "gruneisen_parameter": 0.2, "slope_cm-1_per_GPa": 0.3, "kinetic_energy_and_motion": "Te 63%, Mg 19%, O 18%"}, {"frequency_cm-1": 207, "symmetry": "Eg", "allowed_in": "Raman", "gruneisen_parameter": 3.84, "slope_cm-1_per_GPa": 5.8, "kinetic_energy_and_motion": "O 56%, Mg 44%; stretches Mg–O"}, {"frequency_cm-1": 218, "symmetry": "Eu", "allowed_in": "infrared", "gruneisen_parameter": 0.93, "slope_cm-1_per_GPa": 1.5, "kinetic_energy_and_motion": "Mg 60%, O 30%"}, {"frequency_cm-1": 250, "symmetry": "Ag", "allowed_in": "Raman", "gruneisen_parameter": 2.39, "slope_cm-1_per_GPa": 4.4, "kinetic_energy_and_motion": "O 63%, Mg 37%"}, {"frequency_cm-1": 260, "symmetry": "Au", "allowed_in": "infrared", "gruneisen_parameter": 1.25, "slope_cm-1_per_GPa": 2.4, "kinetic_energy_and_motion": "Mg 77%"}, {"frequency_cm-1": 261, "symmetry": "Ag", "allowed_in": "Raman", "gruneisen_parameter": 2.15, "slope_cm-1_per_GPa": 4.1, "kinetic_energy_and_motion": "O 52%, Mg 48%"}, {"frequency_cm-1": 265, "symmetry": "Eg", "allowed_in": "Raman", "gruneisen_parameter": 1.35, "slope_cm-1_per_GPa": 2.6, "kinetic_energy_and_motion": "O 97%"}, {"frequency_cm-1": 275, "symmetry": "Eu", "allowed_in": "infrared", "gruneisen_parameter": 2.81, "slope_cm-1_per_GPa": 5.6, "kinetic_energy_and_motion": "Mg 57%, O 39%; stretches Mg–O"}, {"frequency_cm-1": 283, "symmetry": "Ag", "allowed_in": "Raman", "gruneisen_parameter": 0.75, "slope_cm-1_per_GPa": 1.6, "kinetic_energy_and_motion": "Mg 63%, O 37%"}, {"frequency_cm-1": 287, "symmetry": "Eg", "allowed_in": "Raman", "gruneisen_parameter": 1.28, "slope_cm-1_per_GPa": 2.7, "kinetic_energy_and_motion": "Mg 69%, O 31%"}, {"frequency_cm-1": 292, "symmetry": "Au", "allowed_in": "infrared", "gruneisen_parameter": 2.27, "slope_cm-1_per_GPa": 4.8, "kinetic_energy_and_motion": "Mg 68%, Te 25%"}, {"frequency_cm-1": 298, "symmetry": "Au", "allowed_in": "infrared", "gruneisen_parameter": 1.33, "slope_cm-1_per_GPa": 2.9, "kinetic_energy_and_motion": "O 85%; stretches Mg–O"}, {"frequency_cm-1": 315, "symmetry": "Ag", "allowed_in": "Raman", "gruneisen_parameter": 2.71, "slope_cm-1_per_GPa": 6.2, "kinetic_energy_and_motion": "O 51%, Mg 49%; stretches Mg–O"}, {"frequency_cm-1": 326, "symmetry": "Eu", "allowed_in": "infrared", "gruneisen_parameter": 1.39, "slope_cm-1_per_GPa": 3.3, "kinetic_energy_and_motion": "Mg 62%, O 19%, Te 19%; stretches Mg–O"}, {"frequency_cm-1": 344, "symmetry": "Au", "allowed_in": "infrared", "gruneisen_parameter": 1.16, "slope_cm-1_per_GPa": 2.9, "kinetic_energy_and_motion": "O 63%, Mg 29%"}, {"frequency_cm-1": 344, "symmetry": "Eg", "allowed_in": "Raman", "gruneisen_parameter": 1.77, "slope_cm-1_per_GPa": 4.4, "kinetic_energy_and_motion": "Mg 85%, O 15%"}, {"frequency_cm-1": 371, "symmetry": "Eu", "allowed_in": "infrared", "gruneisen_parameter": 1.22, "slope_cm-1_per_GPa": 3.3, "kinetic_energy_and_motion": "O 63%, Mg 37%; stretches Mg–O"}, {"frequency_cm-1": 375, "symmetry": "Au", "allowed_in": "infrared", "gruneisen_parameter": 1.89, "slope_cm-1_per_GPa": 5.2, "kinetic_energy_and_motion": "O 67%, Mg 32%; stretches Mg–O"}, {"frequency_cm-1": 376, "symmetry": "Eg", "allowed_in": "Raman", "gruneisen_parameter": 1.27, "slope_cm-1_per_GPa": 3.5, "kinetic_energy_and_motion": "Mg 88%; stretches Mg–O"}, {"frequency_cm-1": 379, "symmetry": "Ag", "allowed_in": "Raman", "gruneisen_parameter": 0.7, "slope_cm-1_per_GPa": 1.9, "kinetic_energy_and_motion": "Mg 93%"}, {"frequency_cm-1": 393, "symmetry": "Eu", "allowed_in": "infrared", "gruneisen_parameter": 1.02, "slope_cm-1_per_GPa": 2.9, "kinetic_energy_and_motion": "O 82%"}, {"frequency_cm-1": 429, "symmetry": "Eu", "allowed_in": "infrared", "gruneisen_parameter": 1.0, "slope_cm-1_per_GPa": 3.1, "kinetic_energy_and_motion": "O 71%, Te 17%; stretches Mg–O"}, {"frequency_cm-1": 434, "symmetry": "Au", "allowed_in": "infrared", "gruneisen_parameter": 0.75, "slope_cm-1_per_GPa": 2.4, "kinetic_energy_and_motion": "O 69%, Te 18%; stretches Mg–O"}, {"frequency_cm-1": 450, "symmetry": "Eg", "allowed_in": "Raman", "gruneisen_parameter": 0.84, "slope_cm-1_per_GPa": 2.8, "kinetic_energy_and_motion": "O 96%"}, {"frequency_cm-1": 464, "symmetry": "Ag", "allowed_in": "Raman", "gruneisen_parameter": 0.98, "slope_cm-1_per_GPa": 3.3, "kinetic_energy_and_motion": "O 96%; stretches Mg–O"}, {"frequency_cm-1": 470, "symmetry": "Ag", "allowed_in": "Raman", "gruneisen_parameter": 0.83, "slope_cm-1_per_GPa": 2.9, "kinetic_energy_and_motion": "O 97%"}, {"frequency_cm-1": 497, "symmetry": "Eg", "allowed_in": "Raman", "gruneisen_parameter": 1.08, "slope_cm-1_per_GPa": 3.9, "kinetic_energy_and_motion": "O 95%; stretches Mg–O"}, {"frequency_cm-1": 508, "symmetry": "Eu", "allowed_in": "infrared", "gruneisen_parameter": 0.72, "slope_cm-1_per_GPa": 2.7, "kinetic_energy_and_motion": "O 64%, Te 19%, Mg 17%"}, {"frequency_cm-1": 541, "symmetry": "Au", "allowed_in": "infrared", "gruneisen_parameter": 0.59, "slope_cm-1_per_GPa": 2.3, "kinetic_energy_and_motion": "O 65%, Mg 20%, Te 15%"}, {"frequency_cm-1": 642, "symmetry": "Au", "allowed_in": "infrared", "gruneisen_parameter": 1.14, "slope_cm-1_per_GPa": 5.3, "kinetic_energy_and_motion": "O 86%; stretches Te–O"}, {"frequency_cm-1": 674, "symmetry": "Eu", "allowed_in": "infrared", "gruneisen_parameter": 1.26, "slope_cm-1_per_GPa": 6.2, "kinetic_energy_and_motion": "O 89%; stretches Te–O"}, {"frequency_cm-1": 681, "symmetry": "Eg", "allowed_in": "Raman", "gruneisen_parameter": 0.98, "slope_cm-1_per_GPa": 4.9, "kinetic_energy_and_motion": "O 100%; stretches Te–O and Mg–O"}, {"frequency_cm-1": 696, "symmetry": "Eu", "allowed_in": "infrared", "gruneisen_parameter": 1.08, "slope_cm-1_per_GPa": 5.5, "kinetic_energy_and_motion": "O 91%; stretches Te–O"}, {"frequency_cm-1": 726, "symmetry": "Au", "allowed_in": "infrared", "gruneisen_parameter": 1.21, "slope_cm-1_per_GPa": 6.4, "kinetic_energy_and_motion": "O 94%; stretches Te–O and Mg–O"}, {"frequency_cm-1": 728, "symmetry": "Eg", "allowed_in": "Raman", "gruneisen_parameter": 0.93, "slope_cm-1_per_GPa": 5.0, "kinetic_energy_and_motion": "O 99%; stretches Te–O"}, {"frequency_cm-1": 770, "symmetry": "Ag", "allowed_in": "Raman", "gruneisen_parameter": 0.84, "slope_cm-1_per_GPa": 4.7, "kinetic_energy_and_motion": "O 98%; stretches Te–O and Mg–O"}, {"frequency_cm-1": 778, "symmetry": "Ag", "allowed_in": "Raman", "gruneisen_parameter": 1.08, "slope_cm-1_per_GPa": 6.1, "kinetic_energy_and_motion": "O 98%; stretches Te–O and Mg–O"}], "bulk_modulus_GPa": 137, "percent_change_of_axes_for_1_percent_of_volume": {"a": 0.31, "c": 0.38}}, "structure": {"cell": {"a": 8.6, "c": 10.323}, "sites": [["Mg", "18f", 0.0404, 0.2654, 0.2111], ["Te", "3a", 0, 0, 0], ["Te", "3b", 0, 0, 0.5], ["O", "18f", 0.025, 0.1857, 0.8844], ["O", "18f", 0.0291, 0.2017, 0.4006]], "relaxed_in": "r²SCAN", "starting_structure": "a calculated one from the Materials Project"}, "ground_state": {"method": "r²SCAN", "program": "dft", "energy_above_hull_meV_per_atom": 0, "magnetic_order": "none"}, "notes_on_the_results": {"notes": ["A separate calculation of its harmonic spectrum, by frozen waves, found no imaginary mode at its own wavevectors.", "The remaining notes are on the crystal's structure and ground state.", "Learned potentials relaxed some other structures of this formula and put them higher, and DFT didn't calculate them, so one may still be lower."]}, "run_times": {"this_property": ["r²SCAN relaxation in a fixed cell, 5 runs (20 atoms, 196 k-points): from 6 s (1 step) to 15 s (5 steps) on 16 vCPUs (AMD EPYC), summing to 53 s.", "r²SCAN DFPT Γ-point phonons with their ground state, 3 runs (20 atoms, 54 k-points): 24 to 29 s each on 16 vCPUs (AMD EPYC), summing to 81 s.", "Together these used 36 vCPU-minutes."]}}